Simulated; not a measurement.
{"formula": "CsBaMnO4", "space_group": "Pnma", "property": "electric field gradients and quadrupole couplings", "method": {"name": "r²SCAN+U (U = 1.7 eV on Mn)", "program": "dft", "known_error": "In our tests on 74 crystals, none a known magnet or with a U, 83 quadrupole couplings lay typically 10% from the measured ones, but small ones can be far off, and in four salts with nearly degenerate d orbitals Fe's Mössbauer splittings were mostly 1.6 to 3 times too large."}, "notes": ["The gradients are for atoms at rest. Vzz is the tensor's principal value of largest size. A coupling is the size of eQVzz/h, for the isotope's tabulated quadrupole moment Q (Stone, IAEA, INDC(NDS)-0833, 2021). A site's number counts its element's sites in the structure's order.", "The gradients are those of the magnetic state, whose order, uneven filling of the orbitals or slight distortion can give a site a gradient or an asymmetry that the structure's symmetry forbids. Where it makes a site's atoms differ, the largest is given. An NQR line leaves out the hyperfine field of that order, which would split it.", "The remaining notes are on the crystal's structure and ground state.", "In our tests on oxides, the gap in r²SCAN with a U missed measured ones by 0.5 eV on average, and was about as often too wide as too narrow.", "r²SCAN+U can choose the wrong magnetic order, or give one to a crystal that really has none."], "caution": "The crystal's structure or ground state is in some doubt; see the notes after the results.", "structure": {"cell": {"a": 8.113, "b": 5.946, "c": 10.507}, "sites": [["Cs", "4c", 0.1456, 0.25, 0.0837], ["Ba", "4c", 0.0014, 0.25, 0.6898], ["Mn", "4c", 0.2214, 0.25, 0.4129], ["O", "4c", 0.0138, 0.25, 0.4216], ["O", "4c", 0.2933, 0.25, 0.5648], ["O", "8d", 0.2177, 0.5134, 0.836]], "relaxed_in": "r²SCAN+U (U = 1.7 eV on Mn)", "starting_structure": "a guess, made by putting other elements into another crystal's structure, and relaxing or resizing it with learned potentials"}, "values": {"sites": {"Cs": {"Vzz_1e21_V_per_m2": 4.13, "asymmetry": 0.28, "isotope": "133Cs", "quadrupole_coupling_size_MHz": 0.343, "highest_NQR_line_MHz": 0.073}, "Ba": {"Vzz_1e21_V_per_m2": -12.1, "asymmetry": 0.3, "isotope": "137Ba", "quadrupole_coupling_size_MHz": 69.1, "highest_NQR_line_MHz": 35.1}, "Mn": {"Vzz_1e21_V_per_m2": 0.6, "asymmetry": 0.46, "Vzz_axis": "towards a neighbouring O", "isotope": "55Mn", "quadrupole_coupling_size_MHz": 4.81, "highest_NQR_line_MHz": 1.39}, "O1": {"Vzz_1e21_V_per_m2": 7.32, "asymmetry": 0.06, "isotope": "17O", "quadrupole_coupling_size_MHz": 4.53, "highest_NQR_line_MHz": 1.36}, "O2": {"Vzz_1e21_V_per_m2": 7.88, "asymmetry": 0.05, "isotope": "17O", "quadrupole_coupling_size_MHz": 4.88, "highest_NQR_line_MHz": 1.46}, "O3": {"Vzz_1e21_V_per_m2": 7.31, "asymmetry": 0.03, "isotope": "17O", "quadrupole_coupling_size_MHz": 4.53, "highest_NQR_line_MHz": 1.36}}}, "ground_state": {"method": "r²SCAN+U", "program": "dft", "energy_above_hull_meV_per_atom": 0, "magnetic_order": "ferromagnetic", "kind_of_order_is_decided_in_this_method": false}, "notes_on_the_results": {"notes": ["By Löwdin's projections, Mn's d orbitals hold 5.11 electrons, and dxy + dx²−y² − (dxz + dyz)/2 − dz² is −0.03, with z along the axis of Vzz. These counts move charge from anions to cations, so they compare only between sites with like neighbours, and to about 0.03 electron. A positive imbalance makes Vzz more positive, but uneven p orbitals, which aren't counted, often outweigh it.", "The remaining notes are on the crystal's structure and ground state.", "The magnetic order is undecided, since the lowest states are too close to rank with confidence.", "The gap depends on the order: in r²SCAN+U and on the same k-points, another state, with opposed spins and no net moment, has a gap that is 0.10 eV wider.", "The electrons with a U may settle in several states, and this is the lowest that a search found in this cell."]}, "run_times": {"this_property": ["r²SCAN+U single point with electric field gradients (28 atoms, 80 k-points, spin-polarised): 72 s on 16 vCPUs (Intel Xeon).", "r²SCAN+U single point (28 atoms, 80 k-points, spin-polarised): 2.2 min on 16 vCPUs (Intel Xeon).", "Together these used 54 vCPU-minutes."]}}